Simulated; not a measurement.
{"formula": "Ba2Sr3GaAl5", "space_group": "P-6m2", "property": "plasma frequency and Fermi velocity", "method": {"name": "r²SCAN", "program": "The DFT code and BoltzTraP2 26.3.1", "known_error": "In our tests on 28 metals, its plasma frequencies missed the measured ones by 13% in the median and were mostly too high, most of all in the magnets Fe and FeSn, at 1.7 and 2.6 times the measured."}, "notes": ["BoltzTraP2 interpolated the bands from 864 irreducible k-points. The sums over the Fermi surface are at 300 K, without spin–orbit coupling. The plasma frequency is Drude's, unscreened. All electrons are taken to have one mean free path λ, which isn't calculated. Correlations that make electrons heavier are left out.", "These are the figures of the magnetic order that is given, and can change much with that order."], "caution": "The crystal's structure or ground state is in some doubt; see the notes after the results.", "structure": {"cell": {"a": 5.89, "c": 10.946}, "sites": [["Ba", "2g", 0, 0, 0.1954], ["Sr", "1c", "1/3", "2/3", 0], ["Sr", "2i", "2/3", "1/3", 0.3265], ["Ga", "1e", "2/3", "1/3", 0], ["Al", "2h", "1/3", "2/3", 0.3134], ["Al", "3k", 0.1596, 0.8404, 0.5]], "relaxed_in": "r²SCAN", "starting_structure": "a calculated one from the Open Quantum Materials Database"}, "values": {"plasma_frequency_eV": 2.27, "rms_fermi_velocity_1e5_m_per_s": 3.01, "resistivity_times_mean_free_path_1e-16_ohm_m2": 32.9, "lowest_plasma_frequency_eV": 2.21, "highest_plasma_frequency_eV": 2.29, "resistivity_times_mean_free_path_along_best_axis_1e-16_ohm_m2": 32.8, "resistivity_times_mean_free_path_along_worst_axis_1e-16_ohm_m2": 33.0, "spin_polarisation_of_current_percent": 3}, "ground_state": {"method": "r²SCAN", "program": "dft", "energy_above_hull_meV_per_atom": 21, "magnetic_order": "ferromagnetic", "kind_of_order_is_decided_in_this_method": false}, "notes_on_the_results": {"notes": ["The plasma frequency is 2.29 eV in the ab plane and 2.21 along c, with a root mean square of 2.27.", "The resistivity times λ is 33.0 × 10⁻¹⁶ Ω m² in the ab plane and 32.8 along c, with a harmonic mean of 32.9.", "The mean plasma frequency is 1.62 eV for the majority spin and 1.58 eV for the minority spin, which add in squares. In these sums the two spins have 0.25 and 0.39 states per eV and atom, with root-mean-square velocities of 3.45 and 2.69 × 10⁵ m/s. With one relaxation time, the current's spin polarisation is 3%, in favour of the majority spin.", "The remaining notes are on the crystal's structure and ground state.", "The magnetic order is undecided, since the lowest states are too close to rank with confidence. DFT often gives a metal weak moments that the real one lacks, so this one's may not be real."]}, "run_times": {"this_property": ["r²SCAN single point with band energies, 9 runs (11 atoms, 405 k-points, spin-polarised): from 25 s (bands at 30 k-points) to 78 s (bands at 864 k-points) on 16 vCPUs (AMD EPYC), summing to 7.3 min.", "BoltzTraP2, band interpolation and Boltzmann transport, 5 runs (11 atoms, 12 bands): from 3 s (30 irreducible k-points) to 14 s (864 irreducible k-points) on 4 vCPUs (AMD EPYC), summing to 28 s.", "Together these used 2.0 vCPU-hours."]}}